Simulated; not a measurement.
{"formula": "Tl2HBr3", "space_group": "C2/c", "property": "band gap", "method": {"name": "HSE06, without phonons or spin–orbit coupling, but for the values that name the coupling", "program": "dft", "known_error": "In our tests on ten halides of Tl or Pb, HSE06 without spin–orbit coupling missed the measured gap by 0.3 eV on average, either way."}, "notes": ["The change that spin–orbit coupling makes to the gap is from HSE06 made self-consistent with it.", "In our tests on five halides of Tl or Pb, HSE06's gap with the coupling was 0.4 to 1.0 eV narrower than the measured one.", "Coordinates of k are in the reciprocal axes of the conventional cell."], "structure": {"cell": {"a": 10.662, "b": 8.275, "c": 8.771, "beta": 115.78}, "sites": [["Tl", "8f", 0.1578, 0.1918, 0.1458], ["H", "4e", 0, 0.4606, 0.25], ["Br", "4e", 0, 0.8998, 0.25], ["Br", "8f", 0.1417, 0.4437, 0.4399]], "relaxed_in": "r²SCAN+rVV10", "starting_structure": "a calculated one from the Alexandria database"}, "values": {"band_gap_eV": 3.31, "gap_type": "direct", "valence_top_at": "zone-boundary point k = (1, 0, 0)", "conduction_bottom_at": "zone-boundary point k = (1, 0, 0)", "least_direct_gap_eV": 3.31, "band_gap_with_spin_orbit_eV": 3.05, "least_direct_gap_with_spin_orbit_eV": 3.05}, "ground_state": {"method": "r²SCAN+rVV10", "program": "dft", "energy_above_hull_meV_per_atom": 32, "band_gap_eV": 2.95, "band_gap_with_spin_orbit_eV": 2.68, "magnetic_order": "none"}, "run_times": {"this_property": ["HSE06 single point with band energies (12 atoms, 32 k-points, bands at 3 k-points): 24 s on 16 vCPUs (Intel Xeon).", "HSE06 single point (12 atoms, 12 k-points): 4 s on 16 vCPUs (AMD EPYC).", "HSE06+SOC single point (12 atoms, 12 k-points): 46 s on 16 vCPUs (Intel Xeon).", "Together these used 20 vCPU-minutes."]}}